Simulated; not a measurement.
{"formula": "LaSc2Fe", "space_group": "P4/mmm", "property": "orbital make-up of the electronic states", "method": {"name": "r²SCAN, with Löwdin's projections of the states", "program": "our DFT code", "known_error": "In our tests on 61 crystals, our DFT code and VASP agreed within 0.05 eV on a centre and 1 point on a share nine times in ten, but another choice of orbitals often changes a share by 10 to 60% of itself, and typically moves a centre by 0.1 eV, or by 0.3 for an early metal's d and 0.7 for a metal's p."}, "notes": ["Our DFT code projects the states on free atoms' orbitals, made orthogonal by Löwdin's method, and our own script averages over energy, so counts and shares are approximate.", "A shell's centre is the mean energy of the middle 80% of its filled states, over all its element's atoms, and its marks are the means around their 10% and 90% points. Its count includes its share of the bonds, so a formally empty shell has one too.", "Energies are from the Fermi level, and states are counted down to −12 eV, or −17 for La 5d and Sc 3d. A shell may have gaps between its marks, so its centre is a mean and needn't be a level. Weight in a distant band can pull a mark far out, and the centre too.", "Densities of states are of both spins, and are converged to about 5%, except beside narrow peaks and in dips. Those at the Fermi level are averaged over about 0.1 eV, so beside a steep edge they take in its tail.", "The rest of the states lies in shells that aren't named, such as most elements' outer s, or in no orbital, as between the atoms. Most metals' empty p shells aren't projected on, so their neighbours' counts and shares take in part of that weight.", "The d shells of La and Sc are wide enough to take in part of the neighbours' states, so their weight in the filled states and at the Fermi level can be too high.", "The f shell of La is empty in the free atom, so its count is mixed in from other states, and its weight in the filled states and at the Fermi level depends much on the projection.", "The remaining notes are on the crystal's structure and ground state.", "r²SCAN puts the magnetic metals Cr, Fe and Co too low in energy beside many of their compounds, so one that has been made can seem unstable, most of all where that element is among its competing phases.", "r²SCAN can give a metal moments that are too large, or that the real one lacks, and can choose the wrong order."], "caution": "The crystal's structure or ground state is in some doubt; see the notes after the results.", "values": {"filled_shells": {"La 5d": {"electrons_per_atom": 2.6, "centre_eV": -0.99, "lower_mark_eV": -2.4, "upper_mark_eV": -0.2}, "La 4f": {"electrons_per_atom": 0.1, "centre_eV": -0.58, "lower_mark_eV": -1.6, "upper_mark_eV": -0.1}, "Sc 3d": {"electrons_per_atom": 1.8, "centre_eV": -1.2, "lower_mark_eV": -2.8, "upper_mark_eV": -0.2}, "Fe 3d": {"electrons_per_atom": 6.9, "centre_eV": -1.89, "lower_mark_eV": -2.9, "upper_mark_eV": -0.3}}, "states_at_the_fermi_level_per_eV_per_atom": 1.29, "mean_states_per_eV_per_atom_in_ranges_from_the_fermi_level": {"−1.5 to 0 eV": 1.33, "−0.3 to 0 eV": 1.49, "0 to 0.3 eV": 1.24, "0 to 1.5 eV": 1.17}, "shares_at_the_fermi_level_percent": {"La 5d": 28, "Sc 3d": 28, "Fe 3d": 27, "La 4f": 3, "the rest": 13}, "states_at_the_fermi_level_per_eV_per_atom_of_its_element": {"La 5d": 1.47, "La 4f": 0.18, "Sc 3d": 0.71, "Fe 3d": 1.41}}, "structure": {"cell": {"a": 3.28, "c": 8.788}, "sites": [["La", "1a", 0, 0, 0], ["Sc", "2h", 0.5, 0.5, 0.3274], ["Fe", "1b", 0, 0, 0.5]], "relaxed_in": "r²SCAN", "starting_structure": "a calculated one from the Alexandria database"}, "ground_state": {"method": "r²SCAN", "program": "our DFT code", "energy_above_hull_meV_per_atom": 141, "magnetic_order": "ferromagnetic", "kind_of_order_is_decided_in_this_method": false}, "notes_on_the_results": {"notes": ["Within 1.5 eV of the Fermi level the density of states, per eV and atom and averaged over about 0.1 eV, is highest (1.62) at the upper end of that range. Within 1.5 eV of the Fermi level it is lowest (0.77) at the lower end of that range.", "The remaining notes are on the crystal's structure and ground state.", "The magnetic order is undecided, since the lowest states are too close to rank with confidence."]}, "run_times": {"this_property": ["Our DFT code, r²SCAN single point with density of states (4 atoms, 484 k-points, 3,200-point k-mesh for the density of states, spin-polarised): 22 s on 16 vCPUs (Intel Xeon)."]}}